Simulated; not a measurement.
{"material": "amorphous Lu₀.₆Sc₀.₄O₁.₅ on 4H-SiC", "family": "amorphous insulators on GaN and silicon carbide", "design": {"channel": "4H-SiC", "host": "Lu", "guest": "Sc", "share": 0.4, "nitrogen": 0}, "what": "one periodic stack of partly crystallised Lu₀.₆Sc₀.₄O₁.₅ and 4H-SiC(0001), with two interfaces", "formula": "Lu23Sc15C120H24O69Si120", "method": "Quenched from the melt with the learned potential PET-MAD, and partly relaxed in r²SCAN with the channel's inner planes held. The barriers use this stack's line-up, HSE06 edges for the channel, and dielectric-dependent PBE0 edges for the vibrating glass. The channel is two mirrored halves, whose backs are capped with hydrogen and face each other across a gap.", "check_against_measurements": {"summary": "Barriers for holes were compared with 18 photoemission values from three groups, mostly of simple oxides on GaN. A change of insulator within one group's values was 0.63 eV off, against 1.03 eV for predicting no change, but among the metal oxides alone it was hardly better than predicting no change. Barriers for electrons failed the same check (1.6 eV off, no better than no change), and oxynitrides, the interface's own dipole and the other properties are unchecked.", "properties": {"barrier for holes": {"bar": "missed, with an error in a change of 0.63 eV, where 0.5 was allowed and predicting no change gives 1.03", "least_change_taken_as_resolved": "0.65 eV"}}, "failed": {"barrier for electrons": "an error in a change of 1.63 eV, against a bar of 0.50 and 1.60 for predicting no change"}}, "known_limit": "Against 12 measured cases on GaN and SiC, ten of this method's conduction edges were within about 0.8 eV, as often high as low. MgO's was about 3 eV too low, and that of an oxide of Al and Ti 1.5 eV too high. So a change in the barrier for electrons between insulators was no better than predicting none.", "caveats": ["By our own rule, a cell is partly crystallised if its cations' strongest Bragg peak is over half a perfect crystal's. Glassy ones have 0.15 to 0.4 of it, and some lie between.", "The hybrid's gaps of these glasses can miss those of real films by about 2 eV either way. Silica's is 9.9 eV against a measured 8.9 (Afanas'ev and Stesmans, 2000), and MgO's barriers on GaN are 2.3 eV for holes and 0.1 for electrons, against a measured 1.2 and 2.8 (Supardan and colleagues, 2019)."], "quench_ps": 13.8, "partly_crystallised": true, "strongest_bragg_peak_of_the_cations": 0.578, "barriers_ev": {"electrons": 0.477, "holes": 2.149}, "r2scan_gap_at_one_k_point_ev": 2.795, "largest_force_left_ev_angstrom": 0.069, "structure_from_learned_potential": {"lattice_angstrom": [[9.228, 5.328, 0.0], [-9.228, 5.328, 0.0], [0.0, 0.0, 44.114]], "sites_fractional": [["Si", 0.9982, 0.4991, 0.6226], ["Si", 0.1658, 0.8307, 0.6214], ["Si", 0.0051, 0.0006, 0.6215], ["Si", 0.1597, 0.3297, 0.6222], ["Si", 0.3326, 0.6656, 0.6215], ["Si", 0.3357, 0.1703, 0.6201], ["Si", 0.4977, 0.499, 0.6221], ["Si", 0.6729, 0.8333, 0.6208], ["Si", 0.4994, 0.9958, 0.6218], ["Si", 0.6635, 0.3319, 0.621], ["Si", 0.8311, 0.6639, 0.62], ["Si", 0.8299, 0.1653, 0.6227], ["C", 0.1655, 0.6643, 0.6075], ["C", 0.3334, 0.9991, 0.6076], ["C", 0.1675, 0.1682, 0.607], ["C", 0.33, 0.4974, 0.608], ["C", 0.5015, 0.831, 0.6075], ["C", 0.5014, 0.3359, 0.6065], ["C", 0.6644, 0.6638, 0.6067], ["C", 0.837, 0.0025, 0.6076], ["C", 0.664, 0.1648, 0.6077], ["C", 0.8321, 0.4971, 0.6073], ["C", 0.9997, 0.8314, 0.6068], ["C", 0.9957, 0.3319, 0.6078], ["Si", 0.1662, 0.6659, 0.5644], ["Si", 0.3333, 0.9997, 0.5644], ["Si", 0.1665, 0.1671, 0.5642], ["Si", 0.3326, 0.4994, 0.5646], ["Si", 0.5002, 0.8329, 0.5644], ["Si", 0.5005, 0.3342, 0.5639], ["Si", 0.6658, 0.6659, 0.564], ["Si", 0.8342, 0.0009, 0.5645], ["Si", 0.6662, 0.1663, 0.5644], ["Si", 0.8332, 0.4992, 0.5642], ["Si", 0.0, 0.8331, 0.5641], ["Si", 0.999, 0.333, 0.5646], ["C", 0.1667, 0.5, 0.55], ["C", 0.3333, 0.8333, 0.55], ["C", 0.1667, 1.0, 0.55], ["C", 0.3333, 0.3333, 0.55], ["C", 0.5, 0.6667, 0.55], ["C", 0.5, 0.1667, 0.55], ["C", 0.6667, 0.5, 0.55], ["C", 0.8333, 0.8333, 0.55], ["C", 0.6667, 1.0, 0.55], ["C", 0.8333, 0.3333, 0.55], ["C", 0.0, 0.6667, 0.55], ["C", 0.0, 0.1667, 0.55], ["Si", 0.1667, 0.5, 0.5071], ["Si", 0.3333, 0.8333, 0.5071], ["Si", 0.1667, 1.0, 0.5071], ["Si", 0.3333, 0.3333, 0.5071], ["Si", 0.5, 0.6667, 0.5071], ["Si", 0.5, 0.1667, 0.5071], ["Si", 0.6667, 0.5, 0.5071], ["Si", 0.8333, 0.8333, 0.5071], ["Si", 0.6667, 1.0, 0.5071], ["Si", 0.8333, 0.3333, 0.5071], ["Si", 0.0, 0.6667, 0.5071], ["Si", 0.0, 0.1667, 0.5071], ["C", 0.1667, 0.6667, 0.4928], ["C", 0.3333, 0.0, 0.4928], ["C", 0.1667, 0.1667, 0.4928], ["C", 0.3333, 0.5, 0.4928], ["C", 0.5, 0.8333, 0.4928], ["C", 0.5, 0.3333, 0.4928], ["C", 0.6667, 0.6667, 0.4928], ["C", 0.8333, 0.0, 0.4928], ["C", 0.6667, 0.1667, 0.4928], ["C", 0.8333, 0.5, 0.4928], ["C", 0.0, 0.8333, 0.4928], ["C", 0.0, 0.3333, 0.4928], ["Si", 0.1667, 0.6667, 0.45], ["Si", 0.3333, 0.0, 0.45], ["Si", 0.1667, 0.1667, 0.45], ["Si", 0.3333, 0.5, 0.45], ["Si", 0.5, 0.8333, 0.45], ["Si", 0.5, 0.3333, 0.45], ["Si", 0.6667, 0.6667, 0.45], ["Si", 0.8333, 0.0, 0.45], ["Si", 0.6667, 0.1667, 0.45], ["Si", 0.8333, 0.5, 0.45], ["Si", 0.0, 0.8333, 0.45], ["Si", 0.0, 0.3333, 0.45], ["C", 1.0, 0.5, 0.4358], ["C", 0.1667, 0.8333, 0.4358], ["C", 0.0, 0.0, 0.4358], ["C", 0.1667, 0.3333, 0.4358], ["C", 0.3333, 0.6667, 0.4358], ["C", 0.3333, 0.1667, 0.4358], ["C", 0.5, 0.5, 0.4358], ["C", 0.6667, 0.8333, 0.4358], ["C", 0.5, 1.0, 0.4358], ["C", 0.6667, 0.3333, 0.4358], ["C", 0.8333, 0.6667, 0.4358], ["C", 0.8333, 0.1667, 0.4358], ["Si", 1.0, 0.5, 0.3929], ["Si", 0.1667, 0.8333, 0.3929], ["Si", 0.0, 0.0, 0.3929], ["Si", 0.1667, 0.3333, 0.3929], ["Si", 0.3333, 0.6667, 0.3929], ["Si", 0.3333, 0.1667, 0.3929], ["Si", 0.5, 0.5, 0.3929], ["Si", 0.6667, 0.8333, 0.3929], ["Si", 0.5, 1.0, 0.3929], ["Si", 0.6667, 0.3333, 0.3929], ["Si", 0.8333, 0.6667, 0.3929], ["Si", 0.8333, 0.1667, 0.3929], ["C", 0.1667, 0.6667, 0.3786], ["C", 0.3333, 0.0, 0.3786], ["C", 0.1667, 0.1667, 0.3786], ["C", 0.3333, 0.5, 0.3786], ["C", 0.5, 0.8333, 0.3786], ["C", 0.5, 0.3333, 0.3786], ["C", 0.6667, 0.6667, 0.3786], ["C", 0.8333, 0.0, 0.3786], ["C", 0.6667, 0.1667, 0.3786], ["C", 0.8333, 0.5, 0.3786], ["C", 0.0, 0.8333, 0.3786], ["C", 0.0, 0.3333, 0.3786], ["H", 0.1667, 0.6667, 0.3544], ["H", 0.3333, 0.0, 0.3544], ["H", 0.1667, 0.1667, 0.3544], ["H", 0.3333, 0.5, 0.3544], ["H", 0.5, 0.8333, 0.3544], ["H", 0.5, 0.3333, 0.3544], ["H", 0.6667, 0.6667, 0.3544], ["H", 0.8333, 0.0, 0.3544], ["H", 0.6667, 0.1667, 0.3544], ["H", 0.8333, 0.5, 0.3544], ["H", 0.0, 0.8333, 0.3544], ["H", 0.0, 0.3333, 0.3544], ["Si", 0.001, 0.5034, 0.0006], ["Si", 0.1696, 0.8372, 0.0001], ["Si", 0.005, 0.0054, 0.0004], ["Si", 0.1671, 0.3342, 0.0004], ["Si", 0.3342, 0.665, 0.9984], ["Si", 0.3396, 0.1705, 0.0004], ["Si", 0.4969, 0.5, 0.9991], ["Si", 0.6678, 0.8394, 0.9999], ["Si", 0.4979, 0.9974, 0.9993], ["Si", 0.6676, 0.3399, 0.9999], ["Si", 0.832, 0.6711, 0.0007], ["Si", 0.833, 0.1695, 0.9999], ["C", 0.1688, 0.669, 0.0135], ["C", 0.3348, 0.0013, 0.0144], ["C", 0.1705, 0.1698, 0.0144], ["C", 0.3327, 0.5002, 0.0141], ["C", 0.4989, 0.8328, 0.0141], ["C", 0.5024, 0.3381, 0.0146], ["C", 0.6646, 0.6688, 0.0134], ["C", 0.8366, 0.0043, 0.014], ["C", 0.6652, 0.1687, 0.0133], ["C", 0.835, 0.5048, 0.0142], ["C", 0.001, 0.8359, 0.0141], ["C", 0.0001, 0.3356, 0.0141], ["Si", 0.1675, 0.6672, 0.0568], ["Si", 0.3337, 0.0001, 0.0571], ["Si", 0.1674, 0.1673, 0.0571], ["Si", 0.3335, 0.5002, 0.0569], ["Si", 0.4995, 0.833, 0.0568], ["Si", 0.5003, 0.3342, 0.0571], ["Si", 0.6659, 0.6668, 0.0568], ["Si", 0.8339, 0.0008, 0.057], ["Si", 0.666, 0.1668, 0.0566], ["Si", 0.8335, 0.5008, 0.0572], ["Si", 0.0002, 0.8338, 0.0571], ["Si", 1.0, 0.3337, 0.0571], ["C", 0.1667, 0.5, 0.0712], ["C", 0.3333, 0.8333, 0.0712], ["C", 0.1667, 1.0, 0.0712], ["C", 0.3333, 0.3333, 0.0712], ["C", 0.5, 0.6667, 0.0712], ["C", 0.5, 0.1667, 0.0712], ["C", 0.6667, 0.5, 0.0712], ["C", 0.8333, 0.8333, 0.0712], ["C", 0.6667, 1.0, 0.0712], ["C", 0.8333, 0.3333, 0.0712], ["C", 0.0, 0.6667, 0.0712], ["C", 0.0, 0.1667, 0.0712], ["Si", 0.1667, 0.5, 0.1142], ["Si", 0.3333, 0.8333, 0.1142], ["Si", 0.1667, 1.0, 0.1142], ["Si", 0.3333, 0.3333, 0.1142], ["Si", 0.5, 0.6667, 0.1142], ["Si", 0.5, 0.1667, 0.1142], ["Si", 0.6667, 0.5, 0.1142], ["Si", 0.8333, 0.8333, 0.1142], ["Si", 0.6667, 1.0, 0.1142], ["Si", 0.8333, 0.3333, 0.1142], ["Si", 0.0, 0.6667, 0.1142], ["Si", 0.0, 0.1667, 0.1142], ["C", 0.1667, 0.6667, 0.1285], ["C", 0.3333, 0.0, 0.1285], ["C", 0.1667, 0.1667, 0.1285], ["C", 0.3333, 0.5, 0.1285], ["C", 0.5, 0.8333, 0.1285], ["C", 0.5, 0.3333, 0.1285], ["C", 0.6667, 0.6667, 0.1285], ["C", 0.8333, 0.0, 0.1285], ["C", 0.6667, 0.1667, 0.1285], ["C", 0.8333, 0.5, 0.1285], ["C", 0.0, 0.8333, 0.1285], ["C", 0.0, 0.3333, 0.1285], ["Si", 0.1667, 0.6667, 0.1712], ["Si", 0.3333, 0.0, 0.1712], ["Si", 0.1667, 0.1667, 0.1712], ["Si", 0.3333, 0.5, 0.1712], ["Si", 0.5, 0.8333, 0.1712], ["Si", 0.5, 0.3333, 0.1712], ["Si", 0.6667, 0.6667, 0.1712], ["Si", 0.8333, 0.0, 0.1712], ["Si", 0.6667, 0.1667, 0.1712], ["Si", 0.8333, 0.5, 0.1712], ["Si", 0.0, 0.8333, 0.1712], ["Si", 0.0, 0.3333, 0.1712], ["C", 1.0, 0.5, 0.1854], ["C", 0.1667, 0.8333, 0.1854], ["C", 0.0, 0.0, 0.1854], ["C", 0.1667, 0.3333, 0.1854], ["C", 0.3333, 0.6667, 0.1854], ["C", 0.3333, 0.1667, 0.1854], ["C", 0.5, 0.5, 0.1854], ["C", 0.6667, 0.8333, 0.1854], ["C", 0.5, 1.0, 0.1854], ["C", 0.6667, 0.3333, 0.1854], ["C", 0.8333, 0.6667, 0.1854], ["C", 0.8333, 0.1667, 0.1854], ["Si", 1.0, 0.5, 0.2283], ["Si", 0.1667, 0.8333, 0.2283], ["Si", 0.0, 0.0, 0.2283], ["Si", 0.1667, 0.3333, 0.2283], ["Si", 0.3333, 0.6667, 0.2283], ["Si", 0.3333, 0.1667, 0.2283], ["Si", 0.5, 0.5, 0.2283], ["Si", 0.6667, 0.8333, 0.2283], ["Si", 0.5, 1.0, 0.2283], ["Si", 0.6667, 0.3333, 0.2283], ["Si", 0.8333, 0.6667, 0.2283], ["Si", 0.8333, 0.1667, 0.2283], ["C", 0.1667, 0.6667, 0.2426], ["C", 0.3333, 0.0, 0.2426], ["C", 0.1667, 0.1667, 0.2426], ["C", 0.3333, 0.5, 0.2426], ["C", 0.5, 0.8333, 0.2426], ["C", 0.5, 0.3333, 0.2426], ["C", 0.6667, 0.6667, 0.2426], ["C", 0.8333, 0.0, 0.2426], ["C", 0.6667, 0.1667, 0.2426], ["C", 0.8333, 0.5, 0.2426], ["C", 0.0, 0.8333, 0.2426], ["C", 0.0, 0.3333, 0.2426], ["H", 0.1667, 0.6667, 0.2669], ["H", 0.3333, 0.0, 0.2669], ["H", 0.1667, 0.1667, 0.2669], ["H", 0.3333, 0.5, 0.2669], ["H", 0.5, 0.8333, 0.2669], ["H", 0.5, 0.3333, 0.2669], ["H", 0.6667, 0.6667, 0.2669], ["H", 0.8333, 0.0, 0.2669], ["H", 0.6667, 0.1667, 0.2669], ["H", 0.8333, 0.5, 0.2669], ["H", 0.0, 0.8333, 0.2669], ["H", 0.0, 0.3333, 0.2669], ["O", 0.8178, 0.1674, 0.6602], ["O", 0.6056, 0.3, 0.901], ["O", 0.6951, 0.7878, 0.7182], ["Lu", 0.1665, 0.674, 0.6949], ["O", 0.6588, 0.8814, 0.8458], ["O", 0.8242, 0.6567, 0.6571], ["O", 0.0594, 0.9687, 0.718], ["O", 0.1653, 0.8404, 0.9626], ["O", 0.8424, 0.8265, 0.7691], ["O", 0.1609, 0.4517, 0.9074], ["Sc", 0.3148, 0.429, 0.9286], ["Lu", 0.2323, 0.0104, 0.6876], ["O", 0.8292, 0.5686, 0.771], ["O", 0.498, 0.5602, 0.7702], ["Sc", 0.7911, 0.3775, 0.756], ["O", 0.9975, 0.5503, 0.8565], ["Lu", 0.0016, 0.2474, 0.8073], ["Lu", 0.4344, 0.0063, 0.7496], ["O", 0.3475, 0.1843, 0.6568], ["O", 0.4321, 0.5798, 0.8364], ["O", 0.2305, 0.0331, 0.7703], ["O", 0.9194, 0.3755, 0.7887], ["Lu", 0.2226, 0.0133, 0.8198], ["O", 0.3987, 0.7009, 0.8854], ["Sc", 0.4893, 0.334, 0.6902], ["Sc", 0.5844, 0.1931, 0.8163], ["O", 0.2245, 0.0489, 0.8697], ["O", 0.7363, 0.2239, 0.8471], ["O", 0.9631, 0.6814, 0.7095], ["Lu", 0.4925, 0.8013, 0.9298], ["O", 0.1603, 0.333, 0.9631], ["O", 0.6117, 0.0064, 0.72], ["Lu", 0.392, 0.4201, 0.8057], ["O", 0.7723, 0.7018, 0.8523], ["O", 0.0133, 0.844, 0.9124], ["Sc", 0.6867, 0.6273, 0.7495], ["O", 0.8574, 0.5631, 0.9058], ["O", 0.2351, 0.6337, 0.819], ["Lu", 0.8412, 0.875, 0.8164], ["O", 0.3756, 0.6728, 0.7161], ["Lu", 0.6475, 0.5048, 0.9288], ["O", 0.3102, 0.3042, 0.7125], ["Sc", 0.9717, 0.2851, 0.6942], ["O", 0.6753, 0.8565, 0.9633], ["Sc", 0.0049, 0.3477, 0.9374], ["Sc", 0.9933, 0.6769, 0.9399], ["Lu", 0.0236, 0.5951, 0.8054], ["O", 0.8128, 0.3282, 0.7109], ["O", 0.4651, 0.15, 0.7085], ["Sc", 0.8239, 0.5063, 0.6866], ["O", 0.5954, 0.9985, 0.9045], ["O", 0.8177, 0.0494, 0.7948], ["Lu", 0.4194, 0.2619, 0.8778], ["O", 0.8296, 0.6755, 0.9625], ["O", 0.6591, 0.48, 0.7155], ["Lu", 0.8433, 0.8947, 0.9303], ["O", 0.1257, 0.4612, 0.7137], ["O", 0.1705, 0.8278, 0.6586], ["O", 0.5071, 0.9868, 0.6592], ["O", 0.2591, 0.8723, 0.7196], ["Lu", 0.454, 0.8126, 0.8212], ["Lu", 0.1928, 0.0339, 0.934], ["Lu", 0.0513, 0.8096, 0.7509], ["O", 0.4223, 0.9962, 0.8218], ["Sc", 0.7385, 0.0614, 0.8733], ["O", 0.6514, 0.724, 0.9136], ["O", 0.9935, 0.5035, 0.6603], ["O", 0.9479, 0.1469, 0.7284], ["O", 0.3373, 0.6547, 0.9615], ["Lu", 0.153, 0.1701, 0.744], ["O", 0.4507, 0.2746, 0.8287], ["Lu", 0.9678, 0.7353, 0.8681], ["O", 0.0229, 0.9984, 0.6582], ["Lu", 0.6491, 0.1722, 0.9357], ["O", 0.4711, 0.8357, 0.7737], ["O", 0.0407, 0.8018, 0.8208], ["Lu", 0.3081, 0.4786, 0.6884], ["O", 0.35, 0.1698, 0.9639], ["Sc", 0.0929, 0.1464, 0.8712], ["O", 0.4763, 0.4673, 0.8957], ["O", 0.694, 0.8344, 0.6575], ["Lu", 0.7609, 0.9728, 0.7499], ["Lu", 0.5418, 0.827, 0.6892], ["O", 0.6568, 0.3321, 0.6593], ["O", 0.141, 0.3307, 0.8483], ["Lu", 0.8721, 0.8336, 0.6875], ["Sc", 0.6393, 0.155, 0.6877], ["O", 0.1406, 0.6751, 0.7638], ["O", 0.3334, 0.6678, 0.6592], ["O", 0.0172, 0.0098, 0.963], ["O", 0.4872, 0.4916, 0.9617], ["O", 0.6048, 0.2116, 0.7721], ["O", 0.4866, 0.4913, 0.6597], ["O", 0.2358, 0.227, 0.9091], ["O", 0.0409, 0.0635, 0.828], ["O", 0.1941, 0.3302, 0.7804], ["Sc", 0.2272, 0.5416, 0.8622], ["Sc", 0.5784, 0.6755, 0.8701], ["O", 0.8464, 0.2656, 0.9056], ["O", 0.9023, 0.0395, 0.892], ["O", 0.1396, 0.3269, 0.6594], ["O", 0.8341, 0.1798, 0.9626], ["Sc", 0.8182, 0.3904, 0.8782], ["Lu", 0.3037, 0.6163, 0.7607], ["O", 0.6707, 0.3547, 0.9628], ["O", 0.9994, 0.5072, 0.9626], ["O", 0.4964, 0.987, 0.9622]]}, "structure_after_r2scan": {"lattice_angstrom": [[9.228, 5.328, 0.0], [-9.228, 5.328, 0.0], [0.0, 0.0, 44.114]], "sites_fractional": [["Si", 0.998, 0.4986, 0.6222], ["Si", 0.1656, 0.8304, 0.621], ["Si", 0.0045, 0.9996, 0.6215], ["Si", 0.1578, 0.3278, 0.6217], ["Si", 0.3325, 0.6653, 0.621], ["Si", 0.3352, 0.1693, 0.6203], ["Si", 0.4975, 0.4976, 0.6219], ["Si", 0.6731, 0.8328, 0.6207], ["Si", 0.499, 0.9953, 0.6217], ["Si", 0.6628, 0.331, 0.6211], ["Si", 0.8306, 0.6632, 0.62], ["Si", 0.8296, 0.1648, 0.6227], ["C", 0.1655, 0.6642, 0.6072], ["C", 0.3332, 0.9987, 0.6075], ["C", 0.167, 0.167, 0.6069], ["C", 0.3294, 0.4964, 0.608], ["C", 0.5018, 0.8308, 0.6075], ["C", 0.5007, 0.3347, 0.6065], ["C", 0.6642, 0.6633, 0.6067], ["C", 0.8367, 0.002, 0.6076], ["C", 0.6638, 0.1643, 0.6077], ["C", 0.8314, 0.4966, 0.6072], ["C", 0.999, 0.8305, 0.6068], ["C", 0.995, 0.3314, 0.6075], ["Si", 0.1661, 0.6658, 0.5643], ["Si", 0.3334, 0.9997, 0.5644], ["Si", 0.1665, 0.1668, 0.5642], ["Si", 0.3325, 0.4991, 0.5646], ["Si", 0.5004, 0.8329, 0.5644], ["Si", 0.5004, 0.334, 0.564], ["Si", 0.6658, 0.6657, 0.5641], ["Si", 0.8343, 0.0009, 0.5646], ["Si", 0.6661, 0.1663, 0.5645], ["Si", 0.833, 0.499, 0.5643], ["Si", 0.9999, 0.8329, 0.5642], ["Si", 0.9987, 0.3328, 0.5645], ["C", 0.1667, 0.5, 0.55], ["C", 0.3333, 0.8333, 0.55], ["C", 0.1667, 1.0, 0.55], ["C", 0.3333, 0.3333, 0.55], ["C", 0.5, 0.6667, 0.55], ["C", 0.5, 0.1667, 0.55], ["C", 0.6667, 0.5, 0.55], ["C", 0.8333, 0.8333, 0.55], ["C", 0.6667, 1.0, 0.55], ["C", 0.8333, 0.3333, 0.55], ["C", 0.0, 0.6667, 0.55], ["C", 0.0, 0.1667, 0.55], ["Si", 0.1667, 0.5, 0.5071], ["Si", 0.3333, 0.8333, 0.5071], ["Si", 0.1667, 1.0, 0.5071], ["Si", 0.3333, 0.3333, 0.5071], ["Si", 0.5, 0.6667, 0.5071], ["Si", 0.5, 0.1667, 0.5071], ["Si", 0.6667, 0.5, 0.5071], ["Si", 0.8333, 0.8333, 0.5071], ["Si", 0.6667, 1.0, 0.5071], ["Si", 0.8333, 0.3333, 0.5071], ["Si", 0.0, 0.6667, 0.5071], ["Si", 0.0, 0.1667, 0.5071], ["C", 0.1667, 0.6667, 0.4928], ["C", 0.3333, 0.0, 0.4928], ["C", 0.1667, 0.1667, 0.4928], ["C", 0.3333, 0.5, 0.4928], ["C", 0.5, 0.8333, 0.4928], ["C", 0.5, 0.3333, 0.4928], ["C", 0.6667, 0.6667, 0.4928], ["C", 0.8333, 0.0, 0.4928], ["C", 0.6667, 0.1667, 0.4928], ["C", 0.8333, 0.5, 0.4928], ["C", 0.0, 0.8333, 0.4928], ["C", 0.0, 0.3333, 0.4928], ["Si", 0.1667, 0.6667, 0.45], ["Si", 0.3333, 0.0, 0.45], ["Si", 0.1667, 0.1667, 0.45], ["Si", 0.3333, 0.5, 0.45], ["Si", 0.5, 0.8333, 0.45], ["Si", 0.5, 0.3333, 0.45], ["Si", 0.6667, 0.6667, 0.45], ["Si", 0.8333, 0.0, 0.45], ["Si", 0.6667, 0.1667, 0.45], ["Si", 0.8333, 0.5, 0.45], ["Si", 0.0, 0.8333, 0.45], ["Si", 0.0, 0.3333, 0.45], ["C", 1.0, 0.5, 0.4358], ["C", 0.1667, 0.8333, 0.4358], ["C", 0.0, 0.0, 0.4358], ["C", 0.1667, 0.3333, 0.4358], ["C", 0.3333, 0.6667, 0.4358], ["C", 0.3333, 0.1667, 0.4358], ["C", 0.5, 0.5, 0.4358], ["C", 0.6667, 0.8333, 0.4358], ["C", 0.5, 1.0, 0.4358], ["C", 0.6667, 0.3333, 0.4358], ["C", 0.8333, 0.6667, 0.4358], ["C", 0.8333, 0.1667, 0.4358], ["Si", 1.0, 0.5, 0.3929], ["Si", 0.1667, 0.8333, 0.3929], ["Si", 0.0, 0.0, 0.3929], ["Si", 0.1667, 0.3333, 0.3929], ["Si", 0.3333, 0.6667, 0.3929], ["Si", 0.3333, 0.1667, 0.3929], ["Si", 0.5, 0.5, 0.3929], ["Si", 0.6667, 0.8333, 0.3929], ["Si", 0.5, 1.0, 0.3929], ["Si", 0.6667, 0.3333, 0.3929], ["Si", 0.8333, 0.6667, 0.3929], ["Si", 0.8333, 0.1667, 0.3929], ["C", 0.1667, 0.6667, 0.3786], ["C", 0.3333, 0.0, 0.3786], ["C", 0.1667, 0.1667, 0.3786], ["C", 0.3333, 0.5, 0.3786], ["C", 0.5, 0.8333, 0.3786], ["C", 0.5, 0.3333, 0.3786], ["C", 0.6667, 0.6667, 0.3786], ["C", 0.8333, 0.0, 0.3786], ["C", 0.6667, 0.1667, 0.3786], ["C", 0.8333, 0.5, 0.3786], ["C", 0.0, 0.8333, 0.3786], ["C", 0.0, 0.3333, 0.3786], ["H", 0.1667, 0.6667, 0.3544], ["H", 0.3333, 0.0, 0.3544], ["H", 0.1667, 0.1667, 0.3544], ["H", 0.3333, 0.5, 0.3544], ["H", 0.5, 0.8333, 0.3544], ["H", 0.5, 0.3333, 0.3544], ["H", 0.6667, 0.6667, 0.3544], ["H", 0.8333, 0.0, 0.3544], ["H", 0.6667, 0.1667, 0.3544], ["H", 0.8333, 0.5, 0.3544], ["H", 0.0, 0.8333, 0.3544], ["H", 0.0, 0.3333, 0.3544], ["Si", 0.0006, 0.502, 0.0003], ["Si", 0.169, 0.8364, 0.0], ["Si", 0.0048, 0.0047, 0.0004], ["Si", 0.1679, 0.3343, 0.9995], ["Si", 0.3325, 0.6633, 0.9988], ["Si", 0.34, 0.1692, 0.0002], ["Si", 0.4959, 0.4993, 0.9988], ["Si", 0.6695, 0.8379, 0.0005], ["Si", 0.4971, 0.9952, 0.9999], ["Si", 0.6671, 0.3385, 1.0], ["Si", 0.8319, 0.6695, 0.0006], ["Si", 0.8322, 0.1675, 0.0001], ["C", 0.1678, 0.6683, 0.0135], ["C", 0.3343, 0.0001, 0.0145], ["C", 0.1709, 0.1696, 0.0139], ["C", 0.3322, 0.4992, 0.0141], ["C", 0.4994, 0.8312, 0.0142], ["C", 0.5019, 0.3373, 0.0144], ["C", 0.6647, 0.6672, 0.0135], ["C", 0.8369, 0.0036, 0.0143], ["C", 0.6647, 0.1674, 0.0134], ["C", 0.8348, 0.5034, 0.0141], ["C", 0.0005, 0.8351, 0.014], ["C", 0.0003, 0.3345, 0.0137], ["Si", 0.1671, 0.667, 0.0567], ["Si", 0.3334, 0.9997, 0.0571], ["Si", 0.1676, 0.1674, 0.0568], ["Si", 0.3332, 0.4997, 0.0568], ["Si", 0.4995, 0.8325, 0.0569], ["Si", 0.5001, 0.3341, 0.057], ["Si", 0.6658, 0.6662, 0.0567], ["Si", 0.8341, 0.0008, 0.0571], ["Si", 0.6659, 0.1666, 0.0567], ["Si", 0.8335, 0.5006, 0.0571], ["Si", 0.0, 0.8336, 0.057], ["Si", 0.0001, 0.3335, 0.0569], ["C", 0.1667, 0.5, 0.0712], ["C", 0.3333, 0.8333, 0.0712], ["C", 0.1667, 1.0, 0.0712], ["C", 0.3333, 0.3333, 0.0712], ["C", 0.5, 0.6667, 0.0712], ["C", 0.5, 0.1667, 0.0712], ["C", 0.6667, 0.5, 0.0712], ["C", 0.8333, 0.8333, 0.0712], ["C", 0.6667, 1.0, 0.0712], ["C", 0.8333, 0.3333, 0.0712], ["C", 0.0, 0.6667, 0.0712], ["C", 0.0, 0.1667, 0.0712], ["Si", 0.1667, 0.5, 0.1142], ["Si", 0.3333, 0.8333, 0.1142], ["Si", 0.1667, 1.0, 0.1142], ["Si", 0.3333, 0.3333, 0.1142], ["Si", 0.5, 0.6667, 0.1142], ["Si", 0.5, 0.1667, 0.1142], ["Si", 0.6667, 0.5, 0.1142], ["Si", 0.8333, 0.8333, 0.1142], ["Si", 0.6667, 1.0, 0.1142], ["Si", 0.8333, 0.3333, 0.1142], ["Si", 0.0, 0.6667, 0.1142], ["Si", 0.0, 0.1667, 0.1142], ["C", 0.1667, 0.6667, 0.1285], ["C", 0.3333, 0.0, 0.1285], ["C", 0.1667, 0.1667, 0.1285], ["C", 0.3333, 0.5, 0.1285], ["C", 0.5, 0.8333, 0.1285], ["C", 0.5, 0.3333, 0.1285], ["C", 0.6667, 0.6667, 0.1285], ["C", 0.8333, 0.0, 0.1285], ["C", 0.6667, 0.1667, 0.1285], ["C", 0.8333, 0.5, 0.1285], ["C", 0.0, 0.8333, 0.1285], ["C", 0.0, 0.3333, 0.1285], ["Si", 0.1667, 0.6667, 0.1712], ["Si", 0.3333, 0.0, 0.1712], ["Si", 0.1667, 0.1667, 0.1712], ["Si", 0.3333, 0.5, 0.1712], ["Si", 0.5, 0.8333, 0.1712], ["Si", 0.5, 0.3333, 0.1712], ["Si", 0.6667, 0.6667, 0.1712], ["Si", 0.8333, 0.0, 0.1712], ["Si", 0.6667, 0.1667, 0.1712], ["Si", 0.8333, 0.5, 0.1712], ["Si", 0.0, 0.8333, 0.1712], ["Si", 0.0, 0.3333, 0.1712], ["C", 1.0, 0.5, 0.1854], ["C", 0.1667, 0.8333, 0.1854], ["C", 0.0, 0.0, 0.1854], ["C", 0.1667, 0.3333, 0.1854], ["C", 0.3333, 0.6667, 0.1854], ["C", 0.3333, 0.1667, 0.1854], ["C", 0.5, 0.5, 0.1854], ["C", 0.6667, 0.8333, 0.1854], ["C", 0.5, 1.0, 0.1854], ["C", 0.6667, 0.3333, 0.1854], ["C", 0.8333, 0.6667, 0.1854], ["C", 0.8333, 0.1667, 0.1854], ["Si", 1.0, 0.5, 0.2283], ["Si", 0.1667, 0.8333, 0.2283], ["Si", 0.0, 0.0, 0.2283], ["Si", 0.1667, 0.3333, 0.2283], ["Si", 0.3333, 0.6667, 0.2283], ["Si", 0.3333, 0.1667, 0.2283], ["Si", 0.5, 0.5, 0.2283], ["Si", 0.6667, 0.8333, 0.2283], ["Si", 0.5, 1.0, 0.2283], ["Si", 0.6667, 0.3333, 0.2283], ["Si", 0.8333, 0.6667, 0.2283], ["Si", 0.8333, 0.1667, 0.2283], ["C", 0.1667, 0.6667, 0.2426], ["C", 0.3333, 0.0, 0.2426], ["C", 0.1667, 0.1667, 0.2426], ["C", 0.3333, 0.5, 0.2426], ["C", 0.5, 0.8333, 0.2426], ["C", 0.5, 0.3333, 0.2426], ["C", 0.6667, 0.6667, 0.2426], ["C", 0.8333, 0.0, 0.2426], ["C", 0.6667, 0.1667, 0.2426], ["C", 0.8333, 0.5, 0.2426], ["C", 0.0, 0.8333, 0.2426], ["C", 0.0, 0.3333, 0.2426], ["H", 0.1667, 0.6667, 0.2669], ["H", 0.3333, 0.0, 0.2669], ["H", 0.1667, 0.1667, 0.2669], ["H", 0.3333, 0.5, 0.2669], ["H", 0.5, 0.8333, 0.2669], ["H", 0.5, 0.3333, 0.2669], ["H", 0.6667, 0.6667, 0.2669], ["H", 0.8333, 0.0, 0.2669], ["H", 0.6667, 0.1667, 0.2669], ["H", 0.8333, 0.5, 0.2669], ["H", 0.0, 0.8333, 0.2669], ["H", 0.0, 0.3333, 0.2669], ["O", 0.8177, 0.1673, 0.6602], ["O", 0.599, 0.2901, 0.9022], ["O", 0.6947, 0.7839, 0.7183], ["Lu", 0.1668, 0.6718, 0.693], ["O", 0.6465, 0.8756, 0.8469], ["O", 0.8243, 0.6555, 0.6571], ["O", 0.0586, 0.9634, 0.718], ["O", 0.1631, 0.8401, 0.9624], ["O", 0.8348, 0.8232, 0.77], ["O", 0.138, 0.429, 0.9046], ["Sc", 0.3166, 0.4477, 0.9257], ["Lu", 0.2339, 0.0083, 0.6876], ["O", 0.8403, 0.5766, 0.7699], ["O", 0.4929, 0.5517, 0.7724], ["Sc", 0.794, 0.3813, 0.7549], ["O", 0.9612, 0.5335, 0.854], ["Lu", 0.9972, 0.245, 0.806], ["Lu", 0.4321, 0.0012, 0.7508], ["O", 0.3479, 0.1826, 0.6569], ["O", 0.4231, 0.5902, 0.8368], ["O", 0.2253, 0.0309, 0.7699], ["O", 0.917, 0.3771, 0.7891], ["Lu", 0.2157, 0.0053, 0.8194], ["O", 0.3888, 0.6548, 0.8955], ["Sc", 0.4902, 0.3324, 0.6907], ["Sc", 0.5837, 0.1981, 0.8144], ["O", 0.224, 0.0501, 0.8682], ["O", 0.7196, 0.2112, 0.8475], ["O", 0.9674, 0.6757, 0.7093], ["Lu", 0.5, 0.7997, 0.9334], ["O", 0.163, 0.3371, 0.962], ["O", 0.6102, 0.0044, 0.7198], ["Lu", 0.375, 0.4155, 0.8087], ["O", 0.7616, 0.6965, 0.8516], ["O", 0.0135, 0.8416, 0.912], ["Sc", 0.6827, 0.6247, 0.7505], ["O", 0.8528, 0.5568, 0.9064], ["O", 0.2308, 0.6716, 0.83], ["Lu", 0.8392, 0.8742, 0.817], ["O", 0.3816, 0.6636, 0.7148], ["Lu", 0.6453, 0.4999, 0.9297], ["O", 0.3085, 0.3024, 0.7124], ["Sc", 0.9705, 0.2805, 0.6947], ["O", 0.6813, 0.8541, 0.9637], ["Sc", 0.9984, 0.3391, 0.9379], ["Sc", 0.9938, 0.6742, 0.9399], ["Lu", 0.0214, 0.5973, 0.8066], ["O", 0.814, 0.3262, 0.7105], ["O", 0.4634, 0.1475, 0.7088], ["Sc", 0.8247, 0.5042, 0.686], ["O", 0.5843, 0.9861, 0.9049], ["O", 0.8097, 0.0462, 0.7955], ["Lu", 0.4194, 0.2576, 0.8777], ["O", 0.8305, 0.6722, 0.9624], ["O", 0.6618, 0.4778, 0.7164], ["Lu", 0.8476, 0.8942, 0.9294], ["O", 0.1263, 0.461, 0.7134], ["O", 0.1707, 0.8275, 0.6582], ["O", 0.5064, 0.9864, 0.6592], ["O", 0.2613, 0.8668, 0.7193], ["Lu", 0.4528, 0.815, 0.8191], ["Lu", 0.1918, 0.037, 0.9343], ["Lu", 0.0508, 0.8013, 0.7508], ["O", 0.4214, 0.9998, 0.8148], ["Sc", 0.7301, 0.0554, 0.8739], ["O", 0.66, 0.72, 0.9137], ["O", 0.994, 0.5031, 0.6599], ["O", 0.9448, 0.1428, 0.7293], ["O", 0.3319, 0.6515, 0.9619], ["Lu", 0.1524, 0.1667, 0.7439], ["O", 0.4507, 0.2782, 0.8284], ["Lu", 0.9526, 0.723, 0.8684], ["O", 0.0214, 0.9961, 0.6582], ["Lu", 0.6442, 0.1653, 0.9365], ["O", 0.4768, 0.8271, 0.7717], ["O", 0.0261, 0.7999, 0.8207], ["Lu", 0.3063, 0.4724, 0.6864], ["O", 0.3525, 0.1666, 0.9636], ["Sc", 0.096, 0.1519, 0.8706], ["O", 0.4815, 0.464, 0.8943], ["O", 0.6945, 0.8341, 0.6575], ["Lu", 0.7525, 0.9659, 0.7507], ["Lu", 0.5418, 0.8261, 0.6888], ["O", 0.656, 0.3306, 0.6594], ["O", 0.1577, 0.3383, 0.8443], ["Lu", 0.8712, 0.8312, 0.6873], ["Sc", 0.6381, 0.1531, 0.6878], ["O", 0.1567, 0.6805, 0.767], ["O", 0.3335, 0.6669, 0.6587], ["O", 0.0166, 0.0109, 0.9628], ["O", 0.4859, 0.4941, 0.9613], ["O", 0.6079, 0.2145, 0.7702], ["O", 0.4874, 0.4885, 0.6595], ["O", 0.238, 0.2309, 0.908], ["O", 0.0416, 0.0673, 0.8267], ["O", 0.1901, 0.3373, 0.7784], ["Sc", 0.2306, 0.541, 0.8635], ["Sc", 0.5757, 0.671, 0.8714], ["O", 0.8367, 0.2534, 0.9057], ["O", 0.9022, 0.0362, 0.8901], ["O", 0.1356, 0.3227, 0.6588], ["O", 0.8298, 0.1735, 0.9627], ["Sc", 0.8028, 0.3774, 0.8789], ["Lu", 0.3032, 0.6007, 0.7575], ["O", 0.6703, 0.3506, 0.9629], ["O", 0.9984, 0.5044, 0.9623], ["O", 0.4948, 0.9812, 0.9628]]}, "definitions": "The barrier for holes is the channel's valence edge less the insulator's, and that for electrons is the insulator's conduction edge less the channel's. By our own rule, the glass's valence edge passes over one filled level for every 20 anions, which in oxides usually puts it 0.2 to 0.7 eV under the highest, and with nitrogen can put it further. Its conduction edge passes over up to as many empty levels that are spread over fewer than ten atoms.", "run_times": ["r²SCAN and HSE06 on the channel's crystal (8 atoms): 8 s on 16 vCPUs (Intel Xeon).", "melt, quench and vibrations of the glass with PET-MAD, 6 runs (100 atoms): 1,513 to 2,542 s each on 4 vCPUs (AMD EPYC).", "r²SCAN relaxation of the glass in the DFT code, 6 runs (100 atoms): 186 to 622 s each on 16 vCPUs (AMD EPYC, Intel Xeon).", "levels of the glass in the DFT code, once with HSE06 and twice with dielectric-dependent PBE0, 6 runs (100 atoms): 403 to 623 s each on 16 vCPUs (AMD EPYC).", "melt and quench of the insulator on the channel with PET-MAD, 10 runs (275 atoms): 1,389 to 2,913 s each on 16 vCPUs (AMD EPYC).", "r²SCAN relaxation of the stack in the DFT code, 10 runs (371 atoms): 199 to 428 s each on 16 vCPUs (AMD EPYC, Intel Xeon)."]}